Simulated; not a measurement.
{"formula": "EuGe2VO7", "space_group": "C2", "property": "Bader charges", "method": {"name": "r²SCAN+U (U = 1 eV on V), with Bader's analysis of the density", "program": "our DFT code", "known_error": "In our tests on over 100 crystals, our DFT code's and VASP's mean charges of an element differed by 0.01 e in the median, and by about 0.3 e at most, in perchlorates, where our DFT code's match a calculation with all the electrons."}, "notes": ["Sites are numbered by element in the order of the structure's list, and are given only where an element's atoms differ by 0.05 e or more.", "A Bader charge is not an oxidation state: in a salt it's usually smaller, and in an alloy it also counts how the atoms share the space.", "Our own script averages the atoms' charges, and gives any maximum of the density on a bond between two like atoms of a non-metal or metalloid to those atoms.", "Electrons between the atoms, as in an electride, count as an atom's unless the density has a maximum there.", "The remaining notes are on the crystal's structure and ground state.", "r²SCAN can make the volume of a compound of divalent Eu 5% too small. It also binds trivalent Eu too weakly, by about 0.6 eV for each Eu atom beyond its usual error, in our test against measurement.", "r²SCAN+U can choose the wrong magnetic order, or give one to a crystal that really has none."], "caution": "The crystal's structure or ground state is in some doubt; see the notes after the results.", "structure": {"cell": {"a": 6.864, "b": 8.564, "c": 4.79, "beta": 99.1}, "sites": [["Eu", "2a", 0, 0, 0], ["Ge", "4c", 0.2254, 0.2732, 0.4265], ["V", "2a", 0, 0.5965, 0], ["O", "2b", 0, 0.1883, 0.5], ["O", "4c", 0.1135, 0.7811, 0.257], ["O", "4c", 0.1898, 0.4441, 0.2295], ["O", "4c", 0.2129, 0.6205, 0.7893]], "relaxed_in": "r²SCAN+U (U = 1 eV on V)", "starting_structure": "a calculated one from the Alexandria database"}, "values": {"mean_charges_e": {"Eu": 2.02, "Ge": 2.48, "V": 2.12, "O": -1.3}, "charges_of_unlike_sites_e": {"O1": -1.34, "O2": -1.3, "O3": -1.31, "O4": -1.27}, "mean_basin_volumes_Å3": {"Eu": 16.0, "Ge": 7.7, "V": 7.9, "O": 14.2}}, "ground_state": {"method": "r²SCAN+U", "program": "our DFT code", "energy_above_hull_meV_per_atom": 64, "magnetic_order": "ferromagnetic", "kind_of_order_is_decided_in_this_method": false}, "notes_on_the_results": {"notes": ["The remaining notes are on the crystal's structure and ground state.", "Its Eu has a moment of about 6 μB, which marks it as trivalent, or nearly so. The real trivalent ion has no moment in its ground state, since its orbital moment, which is left out here, cancels its spin. r²SCAN+U also puts its one empty majority-spin 4f level at or just above the Fermi level, which closes any real gap or makes it far too narrow.", "The magnetic order is undecided, since the lowest states are too close to rank with confidence.", "r²SCAN puts europium's filled 4f states too high, which often closes a gap, and then makes its magnetic order unreliable. In that functional the crystal's electrons nearly fill whole bands, so the real one may well be a semiconductor."]}, "run_times": {"this_property": ["Our DFT code, r²SCAN+U single point with Bader charges (11 atoms, 768 k-points, spin-polarised): 4.7 min on 16 vCPUs (Intel Xeon)."]}}